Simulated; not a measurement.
{"formula": "AgPbAsS3", "space_group": "P2_1/c", "property": "Bader charges", "method": {"name": "r²SCAN, with Bader's analysis of the density", "program": "our DFT code", "known_error": "In our tests on over 100 crystals, our DFT code's and VASP's mean charges of an element differed by 0.01 e in the median, and by about 0.3 e at most, in perchlorates, where our DFT code's match a calculation with all the electrons."}, "notes": ["Sites are numbered by element in the order of the structure's list, and are given only where an element's atoms differ by 0.05 e or more.", "A Bader charge is not an oxidation state: in a salt it's usually smaller, and in an alloy it also counts how the atoms share the space.", "Our own script averages the atoms' charges, and gives any maximum of the density on a bond between two like atoms of a non-metal or metalloid to those atoms.", "The values leave out spin–orbit coupling.", "The remaining notes are on the crystal's structure and ground state.", "r²SCAN puts Cu's and Ag's filled d levels too high, so such a compound's gap is typically 0.6 to 1.1 eV too narrow, and can close.", "With spin–orbit coupling a gap in r²SCAN is usually too narrow, so it needn't be nearer the real one than the gap without."], "caution": "The crystal's structure or ground state is in some doubt; see the notes after the results.", "structure": {"cell": {"a": 6.045, "b": 12.667, "c": 7.417, "beta": 90.12}, "sites": [["Ag", "4e", 0.1931, 0.2367, 0.3909], ["Pb", "4e", 0.2581, 0.5877, 0.3393], ["As", "4e", 0.2729, 0.5937, 0.8488], ["S", "4e", 0.0958, 0.1277, 0.6556], ["S", "4e", 0.2794, 0.0497, 0.1636], ["S", "4e", 0.381, 0.7159, 0.6434]], "relaxed_in": "r²SCAN", "starting_structure": "a measured one from the Crystallography Open Database"}, "values": {"mean_charges_e": {"Ag": 0.43, "Pb": 1.11, "As": 0.8, "S": -0.78}, "charges_of_unlike_sites_e": {"S1": -0.73, "S2": -0.82, "S3": -0.79}, "mean_basin_volumes_Å3": {"Ag": 21.0, "Pb": 24.9, "As": 20.5, "S": 25.2}}, "ground_state": {"method": "r²SCAN", "program": "our DFT code", "energy_above_hull_meV_per_atom": 0, "magnetic_order": "none"}, "notes_on_the_results": {"notes": ["The remaining notes are on the crystal's structure and ground state.", "The ground state's band edges weren't searched for again with spin–orbit coupling, so its gap with that may be too wide."]}, "run_times": {"this_property": ["Our DFT code, r²SCAN single point with Bader charges (24 atoms, 72 k-points): 27 s on 16 vCPUs (AMD EPYC)."]}}